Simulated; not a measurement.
{"formula": "MgSiP2", "space_group": "Pna2_1", "property": "large polarons", "method": {"name": "r²SCAN, by Fröhlich's model and Feynman's solution of it, from the band masses, the Born charges and the vibrations at Γ", "program": "dft", "known_error": "In our tests on six simple semiconductors and halides, the electrons' coupling lay within 20% of the value that follows from measurements in five (listed by Devreese, arXiv:cond-mat/0004497) and was half of it in CuCl (whose measured phonon we took from memory), and holes, edges of d or f bands and compounds of Pb, Bi or Po weren't tested."}, "notes": ["Masses are in electron masses, at the polar phonons' energy from each band edge, and α is the Fröhlich coupling. The model leaves out short-range forces, which can trap a carrier whatever its α.", "Here k is in the reciprocal vectors of the cell that is given.", "The remaining notes are on the crystal's structure and ground state.", "The gap in r²SCAN is typically 20 to 30% too narrow, by our tests."], "values": {"electron_frohlich_coupling": null, "electron_polaron_binding_meV": null, "electron_polaron_mass_m_e": null, "hole_frohlich_coupling": 0.413, "hole_polaron_binding_meV": 23, "hole_polaron_mass_m_e": 0.68, "mean_longitudinal_polar_phonon_meV": 55}, "structure": {"cell": {"a": 6.574, "b": 8.04, "c": 6.349}, "sites": [["Mg", "4a", 0.0881, 0.1205, 0], ["Si", "4a", 0.0694, 0.626, 0.0038], ["P", "4a", 0.0524, 0.6072, 0.3593], ["P", "4a", 0.1029, 0.1458, 0.3997]], "relaxed_in": "r²SCAN", "starting_structure": "a calculated one from the Alexandria database"}, "ground_state": {"method": "r²SCAN", "program": "dft", "energy_above_hull_meV_per_atom": 0, "magnetic_order": "none"}, "notes_on_the_results": {"notes": ["ε∞ is 7.68 and ε₀ is 10.1, and 1/ε∞ − 1/ε₀, as a mean over directions, is 0.0307. The longitudinal polar modes that screen most lie between 43 and 65 meV.", "Electrons, at a point near k = (0.47, 0.01, 0.01): the conductivity mass is 0.68, and α uses ⟨√m⟩² = 0.96. Summed over the polar modes, α is 0.48, and with a mean phonon of 55 meV the length √(ħ/2mω) is 8.5 Å. The polaron is bound by 26.3 meV, and its mass is 0.75. With the band's anisotropy, the coupling adds to the polaron's mass, to first order, as α = 0.60 would in a round band. By direction and band, the masses run from about 0.53 to 5.7 or more, so one mass stands for them only roughly. Another valley at a point near k = (0, 0, 0.34), 0.06 eV further from the gap, is left out. None of these numbers for the electrons counts as a value, since their band is so far from a parabola that the conductivity mass may be far too light. By another interpolation of the bands, summed over the whole zone with any other valleys, the conductivity mass is about 0.61 instead.", "Holes, at Γ: the conductivity mass is 0.62, and α uses ⟨√m⟩² = 0.71. Summed over the polar modes, α is 0.41, and with a mean phonon of 55 meV the length √(ħ/2mω) is 9.9 Å. The polaron is bound by 22.7 meV, and its mass is 0.68. With the band's anisotropy, the coupling adds to the polaron's mass, to first order, as α = 0.55 would in a round band. By direction and band, the masses run from about 0.20 to 1.9 or more, so one mass stands for them only roughly.", "Each band within 0.12 eV of an edge is calculated out to 0.4 Å⁻¹ from it, and interpolated smoothly between the calculated directions. The conductivity mass is from the carriers' mean squared speed in those bands, by Boltzmann's weights. Their kT is set to two fifths of the phonons' energy, so that a parabolic band's current would be carried at that energy.", "For the coupling and the range of masses, a band is taken as a parabola in each direction, which understates α and the polaron's mass where it flattens further out. Where it doesn't reach the phonons' energy, the parabola is fitted where it comes nearest to that, and is rough. In the coupling, a split-off band counts by its Boltzmann factor at 300 K, or is left out if it's over 0.04 eV away and flat in some direction. A polaron's mass is the conductivity mass times the factor that Feynman's whole solution gives for the ellipsoid that best fits its band."]}, "run_times": {"this_property": ["r²SCAN DFPT Γ-point phonons, permittivity and Born charges with their ground state (16 atoms, 48 k-points, 180-point k-mesh for the density and further k-points of its own for the field's response): 90 s on 16 vCPUs (AMD EPYC).", "r²SCAN single point with band energies, 2 runs (16 atoms, 36 k-points): 11 s (bands at 56 k-points) and 28 s (bands at 393 k-points) on 16 vCPUs (AMD EPYC).", "r²SCAN single point with band energies, 3 runs (16 atoms, 36 k-points): from 11 s (bands at 1 k-point) to 12 s (bands at 7 k-points) on 4 vCPUs (AMD EPYC), summing to 34 s.", "Together these used 37 vCPU-minutes."]}}